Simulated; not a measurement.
{"material": "amorphous Ge₃₉Sb₁₉Te₂₂Se₂₀", "nominal_atomic_percent": {"Ge": 39.0, "Sb": 19.0, "Se": 20.0, "Te": 22.0}, "how_its_cells_were_made": "A learned potential (a NEP) cooled 6 melts of about 100 atoms (starting temperature 1200 K) at 0.7 K/ps, under 0.3 GPa, and another, PET-MAD, annealed them. VASP, in r²SCAN+rVV10 without spin, then relaxed each glass's atoms and volume at 0 K. The melts were cooled under a load, which was chosen to bring six trial glasses near their measured densities. So fast a quench leaves more disorder than a real glass has, and the composition may really crystallise or unmix.", "cell": "Number 4 of 6. One cell's values scatter about the glass's.", "atoms_in_the_cell": {"Ge": 41, "Sb": 20, "Se": 21, "Te": 23}, "structure": {"method": "A learned potential's quench, last relaxed in r²SCAN+rVV10 by our DFT code.", "cubic_cell_side_angstrom": 14.579, "positions_angstrom": {"Ge": [[10.03, 12.99, 0.31], [4.37, 8.79, 11.84], [4.27, 8.91, 14.32], [10.69, 4.01, 0.97], [3.33, 7.42, 6.17], [5.99, 7.42, 0.77], [11.42, 9.85, 5.63], [7.34, 5.64, 11.48], [4.42, 4.75, 13.71], [4.07, 3.42, 6.7], [8.67, 0.51, 7.83], [7.46, 10.5, 9.26], [6.86, 6.33, 7.87], [9.65, 11.72, 9.35], [8.76, 14.5, 1.92], [8.9, 12.71, 7.19], [6.82, 9.33, 11.4], [2.36, 7.56, 0.48], [12.25, 13.92, 3.94], [9.22, 13.57, 11.0], [8.3, 4.29, 0.69], [12.62, 6.55, 3.41], [3.57, 11.21, 11.52], [14.27, 2.73, 13.09], [11.94, 2.28, 12.42], [11.63, 0.12, 11.07], [2.13, 1.85, 0.45], [0.08, 10.16, 4.44], [7.84, 1.88, 0.62], [13.54, 9.08, 14.58], [2.21, 0.61, 5.41], [0.77, 4.49, 5.74], [11.18, 3.29, 3.31], [0.11, 10.1, 12.5], [12.73, 11.33, 1.06], [0.46, 2.21, 8.76], [12.41, 13.68, 7.87], [6.74, 5.59, 13.84], [5.64, 11.85, 14.56], [4.87, 0.09, 2.78], [9.27, 11.86, 12.84]], "Sb": [[13.3, 3.15, 6.85], [4.51, 2.03, 13.59], [2.05, 10.16, 8.12], [5.22, 5.61, 9.85], [12.33, 6.09, 0.71], [2.94, 6.23, 11.78], [11.73, 10.03, 9.61], [0.13, 3.9, 0.97], [8.28, 3.2, 10.75], [13.42, 5.89, 10.74], [3.47, 10.95, 1.29], [7.57, 8.83, 7.14], [8.11, 7.86, 2.46], [4.12, 9.77, 4.01], [0.92, 3.87, 10.93], [11.09, 9.87, 12.44], [6.22, 12.3, 7.64], [7.6, 10.11, 13.89], [5.64, 2.78, 9.49], [7.65, 2.52, 6.28]], "Se": [[0.85, 8.96, 1.69], [7.16, 14.37, 9.62], [10.92, 1.84, 14.55], [13.44, 10.53, 6.61], [1.77, 11.73, 13.01], [10.42, 11.0, 1.64], [3.06, 12.17, 9.39], [4.24, 8.77, 8.04], [12.37, 13.52, 0.1], [11.7, 8.78, 3.47], [11.34, 5.13, 4.84], [12.91, 11.61, 11.57], [3.74, 1.94, 11.05], [13.92, 12.2, 3.02], [2.58, 1.43, 7.84], [7.21, 1.61, 12.87], [8.56, 7.63, 10.98], [0.93, 6.4, 13.58], [0.8, 0.65, 13.41], [13.65, 14.46, 5.91], [6.63, 13.13, 1.86]], "Te": [[10.04, 12.06, 4.92], [0.53, 6.62, 4.23], [9.88, 1.53, 4.78], [3.94, 5.72, 1.67], [2.3, 5.32, 7.77], [11.07, 4.7, 11.92], [13.57, 2.16, 2.96], [7.83, 5.12, 3.1], [10.34, 8.19, 7.33], [12.89, 5.73, 8.03], [6.41, 11.06, 4.85], [9.71, 7.48, 0.17], [2.3, 11.59, 5.22], [5.0, 0.13, 5.37], [8.87, 4.57, 7.96], [5.55, 5.98, 5.61], [14.26, 14.49, 9.78], [10.99, 1.42, 8.74], [0.88, 8.64, 10.45], [5.11, 13.17, 12.38], [2.43, 14.25, 2.0], [5.66, 2.43, 2.08], [2.57, 3.16, 4.35]]}}, "density": {"method": "The volume that VASP's r²SCAN+rVV10 gave after the learned potential's quench.", "known_error": "It was about 4% under the measured density in 32 chalcogenide glasses and films.", "g_per_cm3": 5.36}, "thermal_conductivity": {"method": "Calculated by the harmonic theory of Allen and Feldman, in r²SCAN+rVV10 without spin, by our plane-wave PAW DFT code. That relaxed the cell's atoms again at its volume, to 0.003 eV/Å, and found its force constants by perturbation theory, at 300 eV and Γ. They were interpolated to 4×4×4 wavevectors, with the long-ranged forces of the Born charges. A mode's diffusivity sums its couplings to the others by the heat flux, and we gave that sum's delta function a Gaussian's standard deviation of 0.34 meV, which is four spacings of the lower half of the modes. The modes have Bose–Einstein statistics, and the structure is frozen at every temperature. Anharmonicity, the long free paths of sound waves, any electrons' heat and a film's interfaces are left out.", "known_error": "It usually reads low, and it failed its check on changes. For about 35 chalcogenide glasses and films at room temperature, it gave a median of about 0.75 of the measured value, and 0.6 to 1.15 for eight in ten. Most bulk selenides read about 0.7, as did Ge₂Sb₂Te₅, the best-measured film, while one laboratory's films and two Te-rich glasses mostly read high. It followed the changes among bulk Ge–Ga–Se glasses, but among like tellurides it did worse than assuming none. Other temperatures are unchecked, and many such glasses soften or crystallise below 600 K.", "at_300_k_w_per_m_k": 0.175, "along_x_y_and_z_at_300_k_w_per_m_k": [0.18, 0.168, 0.177], "by_temperature_w_per_m_k": {"100 K": 0.161, "150 K": 0.169, "200 K": 0.172, "250 K": 0.174, "300 K": 0.175, "400 K": 0.176, "500 K": 0.176, "600 K": 0.177}}, "dielectric_response": {"method": "Perturbation theory in r²SCAN+rVV10 by our DFT code, on one shifted k-point, with the ions' part from the harmonic modes at Γ. One soft mode can dominate that part in a cell.", "known_error": "These weren't checked against measurements, and defect levels in a quenched cell's gap can inflate them. In 99 chalcogenide cells the electronic constant was a median 6% above that of a method in VASP, and the static one 9%. In this cell, the program warned that the k-points may be too few for this response.", "electronic_dielectric_constant": 19.6, "static_dielectric_constant": 39.8, "mean_born_charges_e": {"Ge": 1.52, "Sb": 1.58, "Se": -2.41, "Te": -1.89}}, "run_times": ["r²SCAN+rVV10 relaxation, perturbation theory with a field and Allen–Feldman sums in our DFT code (105 atoms): 1,374 s on 16 vCPUs (AMD EPYC)."]}